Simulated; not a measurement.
{"formula": "Li2Ni3RhO8", "space_group": "C2/m", "property": "refractive index and optical absorption", "method": {"name": "r²SCAN+U by independent particles, moved to HSE06's gap, without excitons, local fields, phonons or spin–orbit coupling", "program": "dft", "known_error": "We have no test on magnets, and in our tests on 54 other crystals with direct gaps over 1.2 eV, it missed the refractive index measured below the gap by 3% on average."}, "notes": ["The onsets share the error of HSE06's gap. In our tests on 44 magnetic insulators of 3d metals, HSE06 missed the measured gap, mostly an edge of absorption, by 0.7 eV on average, and was usually too wide.", "The remaining notes are on the crystal's structure and ground state.", "r²SCAN+U can choose the wrong magnetic order, or give one to a crystal that really has none.", "With a U, an order of the d orbitals can distort a crystal far more than it really does."], "caution": "Some of these results are doubtful; see the notes after them.", "values": {"refractive_index_at_long_wavelengths": 3.05, "electronic_permittivity": 9.4, "refractive_index_at_589_nm": 2.71, "refractive_index_at_589_nm_by_polarisation": {"at 13° from c": 1.53, "along b": 3.06, "at 48° from a": 3.53}, "birefringence_at_long_wavelengths": 0.749, "birefringence_at_589_nm": 1.993, "abbe_number": null, "onset_of_direct_absorption_at_1_per_μm_eV": 1.2, "onset_above_band_gap_eV": 0.01, "onset_of_direct_absorption_at_10_per_μm_eV": 1.32, "direct_absorption_at_589_nm_per_μm": 15, "efficiency_of_an_ideal_solar_cell_0.5_μm_thick_by_direct_absorption_percent": 32.8}, "structure": {"cell": {"a": 10.064, "b": 5.642, "c": 5.915, "beta": 125.48}, "sites": [["Li", "4i", 0.3798, 0, 0.6195], ["Ni", "2a", 0, 0, 0], ["Ni", "4e", 0.25, 0.25, 0], ["Rh", "2c", 0, 0, 0.5], ["O", "4i", 0.2391, 0, 0.2021], ["O", "4i", 0.246, 0, 0.785], ["O", "8j", 0.0225, 0.2353, 0.7637]], "relaxed_in": "r²SCAN+U (U = 2.4 eV on Ni)", "starting_structure": "a calculated one, made by putting other elements into a structure from the Materials Project or the Crystallography Open Database and relaxing it with the learned potential PET-OMat"}, "ground_state": {"method": "r²SCAN+U", "program": "dft", "energy_above_hull_meV_per_atom": 16, "magnetic_order": "antiferromagnetic"}, "notes_on_the_results": {"notes": ["Every transition is moved up by 0.93 eV, which makes the least direct gap 1.20 eV, as in HSE06. That is also its band gap, to within 0.02 eV.", "The transition across r²SCAN+U's least direct gap is weak: its Kane energy 2|p|²/m is 0.25 eV, as a mean over polarisations. No transition at that point up to 3.0 eV higher has a mean Kane energy of 1 eV.", "Some polarisation reaches 1 per μm at 1.20 eV, and at 1.66 eV all of them do, a spread of 0.46 eV. The first polarisation lies at 8° from c and the last nearly perpendicular to the bc plane, 86° apart.", "Up to 8 eV, the mean ε₂, smoothed by 0.1 eV, has 5 peaks, of which the lowest in energy and the most prominent are 10 at 1.5 eV, 6.4 at 2.7 eV, 7.0 at 5.0 eV and 7.3 at 6.3 eV.", "Light of 589 nm lies above the direct gap, so the index there is the real part of a complex one, which we haven't tested and which can change fast with the wavelength. The mean index rises by 0.3151 from 656 to 486 nm, for an Abbe number of 5.4, which doesn't count, since the crystal absorbs at or near those wavelengths.", "The mean indices, the absorption, its onsets and the efficiency are from n and k averaged over the three principal polarisations, whose permittivities are the eigenvalues of the complex tensor. The electronic permittivity is the mean of those eigenvalues in the static limit, and so needn't be the mean index squared. At 589 nm the three polarisations have indices of 1.53, 3.06 and 3.53, and coefficients 4πk/λ of 22, 10 and 12 per μm. The onsets that are given for single polarisations are for linear ones, which needn't be these. Where the polarisations differ much, a real film or powder can be far from their mean, depending on its grains' size and orientation.", "Sunlight (AM1.5G) offers 40.5 mA/cm² above the band gap of 1.19 eV, of which a film 500 nm thick on a mirror, with no reflection at its front, absorbs 39.8. With only the radiative loss of a perfect absorber with that gap, a film's efficiency would be 32.8%. That is as uncertain as the absorption near the edge.", "The shift exceeds the gap that it corrects, so the strength of the absorption near the edge is uncertain. Where that absorption is strong, the index is uncertain too, even at long wavelengths. In a magnet one shift for all transitions is crude, and those within an ion's own shell, which colour many such crystals, are missing.", "HSE06 can hold up moments and open a false gap in a compound of a 4d or 5d metal that is really a metal, as many ruthenates and molybdates are.", "The remaining notes are on the crystal's structure and ground state.", "The crystal's relaxation began in space group R-3m with 14 atoms in the primitive cell, and didn't keep that symmetry.", "Against the structure on which the magnetic orders were first compared, the lowest one's relaxation strains the crystal by up to 2.0% and shifts atoms by up to 0.11 Å.", "The crystal has moments on Rh, which has no U, and in our tests on such compounds so narrow a gap in r²SCAN+U was typically a seventh of HSE06's.", "The ground state leaves out spin–orbit coupling, which is strong on Rh, and can change or remove the moments, and with them the order and any gap."]}, "run_times": {"this_property": ["HSE06 single point with band energies (28 atoms, 24 k-points, bands at 5 k-points, spin-polarised): 1.8 min on 16 vCPUs (Intel Xeon).", "r²SCAN+U single point with independent-particle optics (28 atoms, 392 k-points, 98-point k-mesh for the optics, 233 bands, k·p interpolation between the k-points, spin-polarised): 2.6 min on 16 vCPUs (Intel Xeon).", "r²SCAN+U single point with independent-particle optics (28 atoms, 392 k-points, 1 k-point for the optics, 72 empty bands, spin-polarised): 3.3 min on 16 vCPUs (Intel Xeon).", "Together these used 2.1 vCPU-hours."]}}